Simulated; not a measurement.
{"formula": "Ag2HfF6", "space_group": "C2/c", "property": "spin–orbit splittings at the band edges", "method": {"name": "r²SCAN with spin–orbit coupling", "program": "dft", "known_error": "In our tests on 11 semiconductors with no atom heavier than tellurium, r²SCAN's split-off energies were typically 5% under the measured ones (in Carrier and Wei, arXiv:cond-mat/0403409), while its gaps are usually too narrow, and its spin splittings have had only one test against measurement (Sakano et al., arXiv:1205.3005)."}, "notes": ["The bands, and so the gap, were made self-consistent with spin–orbit coupling, with no atom moved.", "The crystal has an inversion, which with time reversal keeps every level twofold, so no band's spins are split.", "Coordinates of k are in the reciprocal axes of the conventional cell.", "The remaining notes are on the crystal's structure and ground state.", "r²SCAN puts Cu's and Ag's filled d levels too high, so such a compound's gap is typically 1 to 2 eV too narrow, and can close."], "caution": "The crystal's structure or ground state is in some doubt; see the notes after the results.", "values": {"r²SCAN_gap_without_the_coupling_eV": 2.63, "r²SCAN_gap_with_the_coupling_eV": 2.55, "valence_top_at": "zone-boundary point k = (0, 1, 0)", "conduction_bottom_at": "Γ", "valence_spin_splitting_meV": 0, "valence_spin_splitting_coefficient_α_eV_Å": 0, "conduction_spin_splitting_meV": 0, "conduction_spin_splitting_coefficient_α_eV_Å": 0}, "structure": {"cell": {"a": 6.391, "b": 10.984, "c": 6.691, "beta": 94.26}, "sites": [["Ag", "8f", 0.0076, 0.1602, 0.01], ["Hf", "4e", 0, 0.5505, 0.25], ["F", "8f", 0.0389, 0.3976, 0.0542], ["F", "8f", 0.1942, 0.2981, 0.7278], ["F", "8f", 0.2002, 0.0099, 0.6814]], "relaxed_in": "r²SCAN", "starting_structure": "a guess, made by putting other elements into another crystal's structure, and relaxing or resizing it with learned potentials"}, "ground_state": {"method": "r²SCAN", "program": "dft", "energy_above_hull_meV_per_atom": 0, "magnetic_order": "none"}, "notes_on_the_results": {"notes": ["Without the coupling, neither edge is a threefold level that lies clear of the other bands, so no split-off energy is given.", "The remaining notes are on the crystal's structure and ground state.", "Learned potentials relaxed some other structures of this formula and put them higher, and DFT didn't calculate them, so one may still be lower."]}, "run_times": {"this_property": ["r²SCAN+SOC single point with band energies (18 atoms, 45 k-points, with a search for the band edges over many further k-points): 25 s on 16 vCPUs (AMD EPYC)."]}}